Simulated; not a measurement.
{"film": "amorphous InGaZnO₄ (cooled at 3 K/ps)", "defect": "an oxygen vacancy", "method": "Plane-wave PAW DFT in VASP 6.6.1, with the potentials In_d, Ga_d_GW, Zn, O and H, at 450 eV, in a periodic amorphous cell of about 72 metal atoms, made self-consistent at the one k-point (¼, ¼, ¼). Each run begins with a rough one in PBEsol, which in a charged cell gives a BRMIX warning, as it starts from neutral atoms. Every run is a single point at a structure that r²SCAN relaxed in our DFT code, in a cell that a learned potential had quenched. A defect's structure is a minimum from a search about one site. It needn't be the lowest there, nor its charge the stable one. The cell has one defect for about 100 O, and a uniform background cancels any charge. Its O are matched to the perfect film's by the least movement, which also names any vacant site, and a distance from the defect is from the nearest of that site and its H. r²SCAN and LAK are meta-GGAs, and HSE06 is a screened hybrid. A quadrupole coupling, as NMR sees it, is C_Q = eQV_zz/h, where V_zz is the largest principal value in size of the electric field gradient at the nucleus, with the atoms at rest and no spin. η is that tensor's asymmetry, from 0 to 1, and near 1 the sign of C_Q means little. Q is 2.85783 for ²H, −25.58 for ¹⁷O, 772 for ¹¹⁵In, 107 for ⁷¹Ga and 122 for ⁶⁷Zn, in mb (Pyykkö, Mol. Phys. 116, 1328, 2018), the last good to 8%. The cores are frozen, so their polarisation is left out. The atoms described are any H, any hydroxyl's O, the nearest metal to any H on metal and, where electrons are trapped, the nearby metal or pair of metals whose spheres gain most s electrons in r²SCAN. Beside an H, those must also match the metals that hold the electrons in our DFT code. If that leaves no O or no metal, the most changed one is added, which is that within 4 Å whose 1s level the defect moves most, up or down. In, Ga and Zn count as bonded to O within 2.65, 2.35 and 2.5 Å, and to H within 2.45, 2.2 and 2.25, and H to O within 1.3.", "film's_making": "The film is modelled by 8 cubic, periodic and stoichiometric cells of 168 atoms, with no surface and no hydrogen of their own. A learned potential cooled each from a melt, at 3 K/ps from 1,900 to 700 K, at no pressure. r²SCAN relaxed the cells to zero pressure, though a cube keeps a shear stress of about 1 GPa, and aged them: it put a vacancy (neutral, and +2) or a proton at each O, or a hydride beside each metal atom, relaxed, undid that and relaxed again, and kept any form that was over 0.04 eV lower with no O–O or metal–metal bond. A wider search can still find lower ones. A sputtered or ALD film isn't made so, and its structure may differ.", "known_errors": "Against PySCF's r²SCAN with all electrons in 11 small molecules, the gradients at In, Ga and Zn were on average 10 to 12% too small with the usual potentials, and 2 to 4% with semicore ones, which free the next s and p shells. With either they were about 4% too small at O, and 3% too large at H. In four cells of amorphous InGaZnO₄, semicore potentials raised In's by 10%, Ga's by 9% and Zn's by 4%. No value here is corrected for that. In five defects' cells with the usual potentials, a cutoff of 600 eV or four k-points moved an element's in r²SCAN by under 1% on average. No larger cell was tried, and no second code has repeated a film.", "lab_check": "Against seven measured couplings of Zn, Ga and O in crystalline oxides and hydroxides, r²SCAN's median miss was 20%, which misses our bar of 15%, LAK's 20% and HSE06's 18%. r²SCAN's were 20 to 26% too small at three Ga, 43% at the one Zn, and up to 17% too large at three O. With semicore potentials, which we tried afterwards, its median miss was 18%. We found none at In or H, or in a film.", "series": "Quadrupole couplings: oxygen vacancies in amorphous InGaZnO₄ (cooled at 3 K/ps)", "cell": {"name": "cell 7, site 81", "atoms_with_no_defect": "In24 Ga24 Zn24 O96", "side_Å": 12.9, "film's_density_g/cm³": 5.88}, "charge": "+2", "metals_about_the_vacant_site_in_the_perfect_film": "InGaZn2", "atoms_within_4_Å_of_the_defect_or_described_below,_by_their_numbers_in_this_cell,_xyz_in_Å": "the vacant site: 0.00 0.00 0.00; O 116: 1.44 0.44 1.16; Zn 69: -1.37 0.52 1.46; In 21: 1.08 -1.63 1.02; O 160: -0.86 -1.32 1.62; Zn 59: 0.93 2.09 0.03; O 90: -0.96 2.27 0.40; Ga 29: -0.92 -1.66 -1.84; O 164: 0.42 -2.53 -0.84; O 139: -0.14 -0.36 -2.96; O 156: 1.51 2.07 -1.79; O 109: -2.65 -1.23 -1.45; Ga 26: 0.96 1.10 -3.27; O 155: -3.36 0.33 1.35; O 77: -3.05 1.51 -1.51; Ga 27: 2.74 0.36 2.50; O 105: -1.45 1.89 2.91; Ga 41: -2.54 2.85 -0.41; Zn 58: -2.31 -2.57 1.74", "about_this_form": ["The film doesn't go back once this defect is undone, so its changes include a lasting rearrangement."], "nuclei": [{"nucleus": "¹⁷O of atom 90", "is": "the most changed O within 4 Å", "neighbours_(and_how_many_O_each_metal_has)": "Ga at 1.88 Å (4 O), Zn at 1.93 Å (4 O), Zn at 2.08 Å (4 O), Zn at 2.11 Å (4 O)", "from_the_defect_Å": 2.5, "in_the_perfect_film": "Ga at 1.82 Å (4 O), Zn at 1.90 Å (4 O), Zn at 1.94 Å (4 O)", "moved_from_there_Å": 0.62, "in_the_perfect_film_in_r²SCAN": {"C_Q_MHz": 5.34, "η": 0.49}, "C_Q_MHz": {"r²SCAN": -3.11, "LAK": -2.85, "HSE06": -3.27}, "η": {"r²SCAN": 0.9, "LAK": 0.95, "HSE06": 0.84}}, {"nucleus": "⁶⁷Zn of atom 59", "is": "the most changed metal within 4 Å", "neighbours": "O at 1.92, 1.93, 2.06 and 2.18 Å; nearest metal Zn at 2.86 Å", "from_the_defect_Å": 2.28, "in_the_perfect_film": "O at 1.93, 1.94, 1.99 and 2.00 Å; nearest metal Zn at 2.99 Å", "moved_from_there_Å": 0.41, "in_the_perfect_film_in_r²SCAN": {"C_Q_MHz": -11.7, "η": 0.68}, "C_Q_MHz": {"r²SCAN": -19.8, "LAK": -20.0, "HSE06": -20.3}, "η": {"r²SCAN": 0.91, "LAK": 0.92, "HSE06": 0.87}}], "other_atoms_within_4_Å": {"columns": "the atom (and its neighbours), its distance from the defect in Å, C_Q in MHz in the perfect film in r²SCAN, the same here in r²SCAN, LAK and HSE06, and η here in r²SCAN", "rows": ["O 116 (InGaZn, was Ga2Zn) 1.90 4.91 5.94 5.50 6.20 0.37", "Zn 69 (4 O) 2.07 -17.4 -22.2 -22.3 -23.3 0.59", "In 21 (4 O, was 5 O) 2.21 -321 202 198 218 0.96", "O 160 (InZn2) 2.26 4.31 4.90 4.43 5.15 0.23", "Ga 29 (4 O) 2.64 -13.1 20.4 20.6 21.3 0.97", "O 164 (In3Ga) 2.70 -2.72 -3.57 -3.41 -3.67 0.69", "O 139 (InGa2) 2.98 5.92 5.89 5.49 6.13 0.63", "O 156 (Ga2Zn) 3.13 6.03 6.26 5.78 6.48 0.41", "O 109 (InGa2) 3.26 6.28 6.43 6.15 6.59 0.52", "Ga 26 (4 O) 3.58 -6.0 -6.3 -6.3 -6.7 0.42", "O 155 (InZn3) 3.64 2.49 2.35 2.21 2.48 0.97", "O 77 (In2Ga) 3.72 4.73 5.17 4.72 5.40 0.66", "Ga 27 (4 O) 3.73 27.0 19.2 19.1 19.9 0.83", "O 105 (GaZn3) 3.75 1.93 2.04 1.85 2.15 0.73", "Ga 41 (4 O) 3.85 -5.6 -10.6 -10.6 -11.0 0.54", "Zn 58 (4 O) 3.87 23.2 -20.1 -20.4 -21.0 0.68"]}, "run_times": ["r²SCAN ground state, with core levels and field gradients, in VASP, 2 runs (167 to 168 atoms): 637 to 1,044 s each on 16 vCPUs (Intel Xeon).", "LAK ground state, with core levels and field gradients, in VASP (167 atoms): 1,021 s on 16 vCPUs (AMD EPYC).", "HSE06 ground state, with core levels and field gradients, in VASP (167 atoms): 3,096 s on 16 vCPUs (Intel Xeon)."]}